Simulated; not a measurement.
{"formula": "Cd2UTcO8", "space_group": "Cmmm", "property": "effective masses", "method": {"name": "r²SCAN without spin–orbit coupling or phonons, as the bare bands' conductivity masses, averaged over each edge's carriers at 300 K", "program": "The DFT code and BoltzTraP2 26.3.1"}, "notes": ["A carrier's mass is the harmonic mean over directions.", "The distance to the next band is the least at one k-point, among the states within 0.1 eV of the edge.", "The masses are averaged over magnetic domains.", "The moments are held in their order, which a real crystal may have lost at 300 K. Another order, even of nearly the same energy, can halve or double a heavy mass.", "In reality an actinide's 5f bands are much changed by spin–orbit coupling and by correlation, which are left out, so the figures for any edge that is made of them are only a rough guide.", "The remaining notes are on the crystal's structure and ground state.", "r²SCAN can choose the wrong magnetic order, or give one to a crystal that really has none."], "caution": "Some of these results are doubtful; see the notes after them.", "structure": {"cell": {"a": 6.899, "b": 7.086, "c": 6.542}, "sites": [["Cd", "4k", 0, 0, 0.2602], ["U", "2b", 0.5, 0, 0], ["Tc", "2c", 0.5, 0, 0.5], ["O", "4g", 0.2173, 0, 0], ["O", "4h", 0.2387, 0, 0.5], ["O", "8n", 0, 0.3197, 0.2674]], "relaxed_in": "r²SCAN", "starting_structure": "a calculated one from the Alexandria database"}, "values": {"electron_mass_mₑ": 6.1, "electron_masses_by_direction_mₑ": {"along c": 4.3, "along a": 6.2, "along b": 9.7}, "electron_density_of_states_mass_mₑ": 7.1, "effective_density_of_conduction_states_at_300_K_per_cm3": 4.7e+20, "distance_to_the_next_conduction_band_of_its_spin_eV": 0.01, "hole_mass_mₑ": 2.0, "hole_masses_by_direction_mₑ": {"along c": 1.1, "along b": 3.0, "along a": 4.2}, "hole_density_of_states_mass_mₑ": 2.1, "effective_density_of_valence_states_at_300_K_per_cm3": 7.5e+19, "distance_to_the_next_valence_band_of_its_spin_eV": 1.29}, "ground_state": {"method": "r²SCAN", "program": "dft", "energy_above_hull_meV_per_atom": 51, "magnetic_order": "antiferromagnetic"}, "notes_on_the_results": {"notes": ["The gap of these bands, 0.70 eV, is well under HSE06's, 1.83, so their edges may be other states than the real ones, or have other shapes.", "The magnetic cell is twice as large as the crystal's primitive cell. That folds the bands, so the next band can be the same one, brought from another wavevector.", "The remaining notes are on the crystal's structure and ground state.", "Without a U, the gap in r²SCAN of a compound with moments on an open d shell can be several times too narrow."], "on_the_method": {"known_error": "We have no test on magnets or on bands as narrow as its electrons', whose masses depend strongly on the functional, and whose real carriers often hop as small polarons."}}, "run_times": {"this_property": ["r²SCAN single point with band energies, 6 runs (24 atoms, 128 k-points, spin-polarised): from 25 s (bands at 57 k-points) to 1.8 min (bands at 320 k-points) on 16 vCPUs, summing to 6.5 min.", "BoltzTraP2, band interpolation and Boltzmann transport (24 atoms, 16 bands, 562 irreducible k-points): 7 s on 4 vCPUs (AMD EPYC).", "Together these used 1.8 vCPU-hours."]}}